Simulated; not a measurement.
{"formula": "Ba5AuP", "space_group": "P2_1/m", "property": "orbital make-up of the electronic states", "method": {"name": "r²SCAN+rVV10, with Löwdin's projections of the states", "program": "our DFT code", "known_error": "In our tests on 61 crystals, our DFT code and VASP agreed within 0.05 eV on a centre and 1 point on a share nine times in ten, but another choice of orbitals often changes a share by 10 to 60% of itself, and typically moves a centre by 0.1 eV, or by 0.3 for an early metal's d and 0.7 for a metal's p."}, "notes": ["Our DFT code projects the states on free atoms' orbitals, made orthogonal by Löwdin's method, and our own script averages over energy, so counts and shares are approximate.", "A shell's centre is the mean energy of the middle 80% of its filled states, over all its element's atoms, and its marks are the means around their 10% and 90% points. Its count includes its share of the bonds, so a formally empty shell has one too.", "Energies are from the Fermi level, and states are counted down to −12 eV, or −17 for Ba 5p and P 3p. A shell may have gaps between its marks, so its centre is a mean and needn't be a level. Weight in a distant band can pull a mark far out, and the centre too.", "Densities of states are of both spins, and are converged to about 5%, except beside narrow peaks and in dips. Those at the Fermi level are averaged over about 0.1 eV, so beside a steep edge they take in its tail.", "The rest of the states lies in shells that aren't named, such as most elements' outer s, or in no orbital, as between the atoms. Most metals' empty p shells aren't projected on, so their neighbours' counts and shares take in part of that weight.", "The empty d shell of Ba is projected on for the shares, and not for the counts.", "The d shell of Ba is wide enough to take in part of the neighbours' states, so its weight at the Fermi level can be too high.", "These states are calculated without spin–orbit coupling, which would split Au 5d and Ba 5p.", "The remaining notes are on the crystal's structure and ground state.", "r²SCAN+rVV10 can give a metal moments that are too large, or that the real one lacks, and can choose the wrong order."], "values": {"filled_shells": {"Ba 5p": {"electrons_per_atom": 6.0, "centre_eV": -14.38, "lower_mark_eV": -14.7, "upper_mark_eV": -14.1}, "Au 5d": {"electrons_per_atom": 9.8, "centre_eV": -4.58, "lower_mark_eV": -4.7, "upper_mark_eV": -4.5}, "P 3p": {"electrons_per_atom": 5.0, "centre_eV": -1.94, "lower_mark_eV": -2.7, "upper_mark_eV": -1.3}}, "states_at_the_fermi_level_per_eV_per_atom": 0.41, "mean_states_per_eV_per_atom_in_ranges_from_the_fermi_level": {"−1.5 to 0 eV": 0.57, "−0.3 to 0 eV": 0.81, "0 to 0.3 eV": 0.57, "0 to 1.5 eV": 1.21}, "shares_at_the_fermi_level_percent": {"Ba 5d": 73, "P 3p": 4, "Au 5d": 1, "the rest": 23}, "states_at_the_fermi_level_per_eV_per_atom_of_its_element": {"Ba 5d": 0.42, "Au 5d": 0.015, "P 3p": 0.1}}, "structure": {"cell": {"a": 8.385, "b": 4.458, "c": 18.32, "beta": 89.16}, "sites": [["Ba", "2e", 0.0398, 0.25, 0.2107], ["Ba", "2e", 0.1236, 0.25, 0.5887], ["Ba", "2e", 0.4074, 0.25, 0.8039], ["Ba", "2e", 0.6053, 0.25, 0.6002], ["Ba", "2e", 0.7822, 0.25, 0.9987], ["Au", "2e", 0.6621, 0.25, 0.3258], ["P", "2e", 0.0901, 0.25, 0.8946]], "relaxed_in": "r²SCAN+rVV10", "starting_structure": "a calculated one from the Alexandria database"}, "ground_state": {"method": "r²SCAN+rVV10", "program": "our DFT code", "energy_above_hull_meV_per_atom": 34, "magnetic_order": "ferrimagnetic"}, "notes_on_the_results": {"notes": ["Within 1.5 eV of the Fermi level the density of states, per eV and atom and averaged over about 0.1 eV, is highest (1.57) at +0.95 eV. Within 1.5 eV of the Fermi level it is lowest (0.23) at −1.25 eV."]}, "run_times": {"this_property": ["Our DFT code, r²SCAN+rVV10 single point with density of states, 2 runs (14 atoms, 120 k-points, 480-point k-mesh for the density of states, spin-polarised): 31 to 32 min each on 16 vCPUs (AMD EPYC).", "Our DFT code, r²SCAN+rVV10 single point with density of states, 2 runs (14 atoms, 252 k-points, 480-point k-mesh for the density of states, spin-polarised): 12 to 13 min each on 32 vCPUs (AMD EPYC).", "Our DFT code, r²SCAN+rVV10 single point with density of states, with its SCF unconverged, 2 runs (14 atoms, 252 k-points, 480-point k-mesh for the density of states, spin-polarised): 7.6 to 9.6 min each on 16 vCPUs (AMD EPYC).", "Together these used 35 vCPU-hours.", "Of these, the runs added for the analysis of the shells (methods run: r²SCAN+rVV10) used 17 vCPU-hours.", "Of these, the runs added for the analysis of the Fermi level (methods run: r²SCAN+rVV10) used 18 vCPU-hours.", "A calculation may also rest on runs that weren't added for it."]}}